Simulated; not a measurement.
{"formula": "LiHgBi", "space_group": "F-43m", "property": "band gap", "method": {"name": "HSE06, without phonons or spin–orbit coupling, but for the values that name the coupling", "program": "dft", "known_error": "In our tests HSE06 closed several narrow gaps, of up to 0.3 eV, and an optical one of 0.75 eV. A zero can also be false where the real crystal has a lower symmetry."}, "values": {"band_gap_eV": 0.0, "band_gap_with_spin_orbit_eV": 0.0}, "structure": {"cell": {"a": 6.776}, "sites": [["Li", "4a", 0, 0, 0], ["Hg", "4c", 0.25, 0.25, 0.25], ["Bi", "4b", 0.5, 0.5, 0.5]], "relaxed_in": "r²SCAN+rVV10", "starting_structure": "a calculated one from the Open Quantum Materials Database"}, "ground_state": {"method": "r²SCAN+rVV10", "program": "dft", "energy_above_hull_meV_per_atom": 26, "band_gap_eV": 0.0, "band_gap_with_spin_orbit_eV": 0.0, "magnetic_order": "none"}, "notes_on_the_results": {"notes": ["When HSE06 is made self-consistent with spin–orbit coupling, there is still no gap."]}, "run_times": {"this_property": ["HSE06 single point with band energies (3 atoms, 6×6×6 k-mesh, bands at 1 k-point): 5 s on 16 vCPUs (AMD EPYC).", "r²SCAN+SOC single point with band energies (3 atoms, 7×7×7 k-mesh, with a search for the band edges over many further k-points): 9 s on 4 vCPUs (Intel Xeon).", "HSE06+SOC single point (3 atoms, 6×6×6 k-mesh): 54 s on 16 vCPUs (Intel Xeon).", "r²SCAN single point, 2 runs (3 atoms): 4 s (5×5×5 k-mesh) and 11 s (14×14×14 k-mesh) on 4 vCPUs (Intel Xeon).", "r²SCAN single point with band energies (3 atoms, 8×8×8 k-mesh, bands at 108 k-points): 11 s on 4 vCPUs (Intel Xeon).", "Together these used 18 vCPU-minutes."]}}